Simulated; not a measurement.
{"formula": "Ag2ZrF8", "space_group": "P-3m1", "property": "refractive index and optical absorption", "method": {"name": "r²SCAN by independent particles, moved to HSE06's gap, without excitons, local fields, phonons or spin–orbit coupling", "program": "dft", "known_error": "We have no test on magnets, and in our tests on 54 other crystals with direct gaps over 1.2 eV, it missed the refractive index measured below the gap by 3% on average."}, "notes": ["The onsets share the error of HSE06's gap. We have no test on such magnets, and in our tests on 44 magnetic insulators of 3d metals HSE06 missed the measured gap by 0.7 eV on average.", "The remaining notes are on the crystal's structure and ground state.", "r²SCAN can choose the wrong magnetic order, or give one to a crystal that really has none."], "caution": "Some of these results are doubtful; see the notes after them.", "values": {"refractive_index_at_long_wavelengths": 2.11, "electronic_permittivity": 4.45, "refractive_index_at_589_nm": 2.58, "refractive_index_at_589_nm_by_polarisation": {"across c": 1.67, "along c": 3.78}, "birefringence_at_long_wavelengths": 1.239, "birefringence_at_589_nm": 2.113, "abbe_number": 1.8, "onset_of_direct_absorption_at_1_per_μm_eV": 2.79, "onset_above_band_gap_eV": 0.01, "onset_of_direct_absorption_at_10_per_μm_eV": 2.79, "direct_absorption_at_589_nm_per_μm": 0, "efficiency_of_an_ideal_solar_cell_0.5_μm_thick_by_direct_absorption_percent": 7.3}, "structure": {"cell": {"a": 6.789, "c": 4.148}, "sites": [["Ag", "2d", "1/3", "2/3", 0.2633], ["Zr", "1a", 0, 0, 0], ["F", "2d", "1/3", "2/3", 0.7632], ["F", "6i", 0.1456, 0.8544, 0.2547]], "relaxed_in": "r²SCAN", "starting_structure": "a calculated one from the Alexandria database"}, "ground_state": {"method": "r²SCAN", "program": "dft", "energy_above_hull_meV_per_atom": 124, "magnetic_order": "antiferromagnetic"}, "notes_on_the_results": {"notes": ["Every transition is moved up by 1.89 eV, which makes the least direct gap 2.79 eV, as in HSE06. That is also its band gap, to within 0.02 eV.", "The transition across r²SCAN's least direct gap is weak: its Kane energy 2|p|²/m is 0.01 eV, as a mean over polarisations (0.02 across c and 0.00 along c). The first transition at that point whose mean Kane energy is 1 eV or more lies 0.05 eV higher. But absorption is strong just above that gap, so the transition across the least direct gap doesn't describe the edge.", "Up to 10 eV, the mean ε₂, smoothed by 0.1 eV, has 6 peaks, of which the lowest in energy and the most prominent are 24 at 2.9 eV, 1.3 at 6.5 eV, 1.4 at 8.7 eV and 1.7 at 9.9 eV.", "Sunlight (AM1.5G) offers 3.3 mA/cm² above the band gap of 2.78 eV, of which a film 500 nm thick on a mirror, with no reflection at its front, absorbs 3.2. With only the radiative loss of a perfect absorber with that gap, a film's efficiency would be 7.3%. That is as uncertain as the absorption near the edge.", "The shift exceeds the gap that it corrects, so the strength of the absorption near the edge is uncertain. Where that absorption is strong, the index is uncertain too, even at long wavelengths. In a magnet one shift for all transitions is crude, and those within an ion's own shell, which colour many such crystals, are missing.", "The remaining notes are on the crystal's structure and ground state.", "Without a U, the gap in r²SCAN of a compound with moments on an open d shell can be several times too narrow."]}, "run_times": {"this_property": ["HSE06 single point with band energies (22 atoms, 18 k-points, bands at 6 k-points, spin-polarised): 61 s on 16 vCPUs (AMD EPYC).", "r²SCAN single point with independent-particle optics (22 atoms, 144 k-points, 186 bands, k·p interpolation between the k-points, spin-polarised): 55 s on 16 vCPUs (AMD EPYC).", "r²SCAN single point with independent-particle optics (22 atoms, 144 k-points, 1 k-point for the optics, 39 empty bands, spin-polarised): 26 s on 16 vCPUs (AMD EPYC).", "Together these used 38 vCPU-minutes."]}}